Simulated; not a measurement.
{"formula": "WSeS", "space_group": "P-3m1", "property": "vacancy", "of": {"defect": "W vacancy", "charge": 0}, "method": {"name": "r²SCAN+rVV10 supercell, relaxed in a fixed cell", "program": "our DFT code", "known_error": "In 25 pure metals the vacancy's energy was 0.3 eV from the measured one on average and up to 1.1 eV off, and five vacancies other than O's in compounds with a gap were 0.2 to 1.1 eV too low; no alloy or metallic compound was checked, and of magnetic compounds only two oxides, whose O vacancies were 0.3 and 0.9 eV too high."}, "notes": ["It is in a supercell of 72 atoms that repeats every 11.2 Å.", "In the compound the chemical potential of W is at most its element's, and wherever it is lower, the vacancy costs less by as much.", "This functional tends to spread holes that may really be localised, with a distortion and a deep level, and no starting structure was made to localise a single one.", "Only the neutral defect was calculated, though in a crystal with a gap a charged one may cost less.", "The values leave out spin–orbit coupling."], "caution": "The crystal's structure or ground state is in some doubt; see the notes after the results.", "values": {"formation_energy_with_its_atom_put_in_its_element_eV": 5.87, "the_same_with_no_atom_moved_eV": 6.24, "element_as": "bcc W (space group Im-3m)", "change_of_net_moment_muB": 0.0}, "structure": {"cell": {"a": 3.234, "c": 12.83}, "sites": [["W", "2d", "1/3", "2/3", 0.2402], ["Se", "2d", "1/3", "2/3", 0.6274], ["S", "2d", "1/3", "2/3", 0.879]], "relaxed_in": "r²SCAN+rVV10", "starting_structure": "a calculated one from the Materials Project"}, "ground_state": {"method": "r²SCAN+rVV10", "program": "our DFT code", "energy_above_hull_meV_per_atom": 11, "magnetic_order": "none"}, "notes_on_the_results": {"notes": ["Relaxing moves the nearest atoms: 3 S by 0.09 Å outwards; 3 Se by 0.03 Å inwards.", "The crystal's gap in r²SCAN+rVV10 is 0.98 eV, and the vacancy leaves 2.0 empty states in it, about 0.4 eV above the valence band, and 4.0 holes in the valence band or near it. Electrons or holes crowd the band of so small a cell, and an estimate of that, 0.06 eV, has been taken off the energy.", "A learned potential (PET-OMat) gave DFT its first guess, and found no other low minimum by pushing the atoms around this vacancy. Six further starting structures for DFT had a new bond or two between the vacancy's anions. Those gave no clearly lower form. Also relaxed: the same site from a starting structure with bonded anions, 0.88 eV higher (its largest move is S's 0.84 Å and its shortest new contact is S–Se at 2.23 Å).", "The remaining notes are on the crystal's structure and ground state.", "Only estimates put some other structures of this formula higher, so one may still be lower. They rest on stored DFT results in VASP's r²SCAN+rVV10, shifted by a fit to the scale of our DFT code's r²SCAN+rVV10. Only the shift depends on structures that a learned potential relaxed.", "At its size, the gap in r²SCAN+rVV10 is typically 20 to 40% too narrow, by our tests, and can be under half the real one."]}, "run_times": {"this_property": ["The learned potential PET-OMat, relaxations of a supercell with a vacancy (71 atoms, 1 defect position): 33 s on 16 vCPUs (AMD EPYC).", "Our DFT code, r²SCAN+rVV10 relaxation in a fixed cell (71 atoms, 2×2×2 k-mesh, 6 steps): 4 s on one H100 GPU.", "Our DFT code, r²SCAN+rVV10 relaxation in a fixed cell, 7 runs (2×2×2 k-mesh): from 23 s (72 atoms, 5 steps) to 2.6 min (71 atoms, 14 steps) on 16 vCPUs (AMD EPYC), summing to 10 min.", "Our DFT code, r²SCAN+rVV10 single point, 6 runs: from 4 s (6 atoms, 96 k-points) to 4.1 min (71 atoms, 48 k-points) on 4 vCPUs, summing to 11 min.", "Our DFT code, r²SCAN+rVV10 single point, 12 runs (71 atoms, 2×2×2 k-mesh, spin-polarised): 55 to 89 s each on 16 vCPUs (AMD EPYC), summing to 14 min.", "Together these used 7.4 vCPU-hours and 4 s of an H100.", "Its runs, timed or not, include those on the perfect crystal, but not any shared ones behind its element's energy."]}}